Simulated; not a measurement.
{"formula": "MgPd5Al", "space_group": "P4/mmm", "property": "optical response and colour of a metal", "method": {"name": "r²SCAN", "program": "dft", "known_error": "In our tests on 21 metals, its reflectance near 633 nm missed the measured one by 4 percentage points in the median, but by 19 to 28 in copper, TiN and AuAl₂, and in an earlier test by 38 in VN."}, "notes": ["The spectrum is that of independent particles, without local fields or spin–orbit coupling. The free electrons' damping isn't calculated, but taken as 0.1 eV. The transitions between bands are smeared by 0.1 eV, and their lifetimes, which would smooth peaks and dips, are left out.", "A reflectance is a flat surface's at normal incidence, and the colour is that of its mirror reflection in daylight. They and ε are means over polarisations. The film is free-standing and has that mean ε, and the sunlight is AM1.5G. The sphere is far smaller than the wavelength, and a value for a range is a mean over photon energy.", "The lowest plasmon is taken as the first energy at which ε₁ rises through zero with an ε₂ under 2, or under 5 if that zero is sharp."], "structure": {"cell": {"a": 4.05, "c": 6.696}, "sites": [["Mg", "1a", 0, 0, 0], ["Pd", "1c", 0.5, 0.5, 0], ["Pd", "4i", 0, 0.5, 0.2845], ["Al", "1d", 0.5, 0.5, 0.5]], "relaxed_in": "r²SCAN", "starting_structure": "a calculated one from the Alexandria database"}, "values": {"unscreened_plasma_energy_of_free_electrons_eV": 5.24, "polarisation_of_plasmon_and_onset": "none, as they are those of the mean ε", "lowest_plasmon_eV": null, "interband_onset_eV": null, "reflectance_percent": {"450 nm": 54, "550 nm": 57, "633 nm": 56, "650 nm": 56}, "permittivity_at_633_nm": {"ε1": -3.4, "ε2": 19}, "interband_ε2": {"0.5 eV": 42, "0.75 eV": 29, "1 eV": 21, "1.25 eV": 20, "1.5 eV": 19, "2 eV": 18, "3 eV": 11, "5 eV": 4.6}, "plasmonic_quality_−ε1/ε2_at_633_nm": 0.18, "colour_CIELAB": {"L*": 80, "a*": -1, "b*": 3, "C*": 3}, "sunlight_absorbed_by_an_opaque_piece_percent": 39, "daylight_through_a_10_nm_film_percent": 26, "width_of_hyperbolic_range_eV": 0.0, "absorption_of_a_small_sphere_in_water_um2_per_um3": {"400 to 700 nm": 19, "700 to 1350 nm": 6.4}, "mean_interband_ε2_from_800_to_2500_nm": 25}, "ground_state": {"method": "r²SCAN", "program": "dft", "energy_above_hull_meV_per_atom": 97, "magnetic_order": "none"}, "notes_on_the_results": {"notes": ["The free electrons' plasma energy is 5.24 eV (5.3 across c and 5.2 along c). The mean ε₁ first rises through zero at 7.00 eV, but with an ε₂ of 2.7 that is too damped to count as a plasmon. With such a loss a zero counts only if its width is under a fifth of its energy, and this one's width is more than that energy. The mean ε has no plasmon up to 24 eV.", "The mean ε₂ of the transitions between bands is already over 1 at 0.3 eV, the lowest energy that is looked at, so no onset is given.", "At 633 nm, depending on the polarisation, it reflects 58% across c and 53% along c, a contrast of 4 points by the unrounded values.", "The absorption of a small sphere of it in water has no strong, clear peak between 0.5 and 5 eV, but rises to 106 μm² per μm³ by 5 eV. The sphere's plasmon needs ε₁ near −3.5 and a small ε₂.", "From 6.97 eV to 7.05 eV, ε₁ is negative for one polarisation and positive for another. But to count as hyperbolic it has to be larger in size than ε₂ in both, and no such range is 0.05 eV wide. Within that stretch it comes nearest at 7.02 eV, where ε is 0.03 + 2.7i across c and −0.02 + 2.7i along c."]}, "run_times": {"this_property": ["r²SCAN single point with independent-particle optics (7 atoms, 512 k-points, 112 bands, k·p interpolation between the k-points): 51 s on 4 vCPUs (AMD EPYC)."]}}